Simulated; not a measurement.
{"formula": "Ba2ZnMoO6", "space_group": "Fm-3m", "property": "refractive index and optical absorption", "method": {"name": "r²SCAN by independent particles, moved to HSE06's gap, without excitons, local fields, phonons or spin–orbit coupling", "program": "dft", "known_error": "In our tests on 54 crystals with direct gaps over 1.2 eV, it missed the refractive index measured below the gap by 3% on average, while Abbe numbers were about a quarter too high, and absorption near the edge was often only half the measured."}, "notes": ["The onsets share the error of HSE06's gap. In our tests on 25 oxides of early transition metals to which it gave 2 to 4 eV, HSE06 missed the measured gap, mostly an edge of absorption, by 0.4 eV on average, and was usually too wide.", "The remaining notes are on the crystal's structure and ground state.", "The gap in r²SCAN is typically 20 to 30% too narrow, by our tests."], "values": {"refractive_index_at_long_wavelengths": 2.25, "electronic_permittivity": 5.05, "refractive_index_at_589_nm": 2.34, "abbe_number": 17, "onset_of_direct_absorption_at_1_per_μm_eV": 3.87, "onset_above_band_gap_eV": 0.24, "onset_of_direct_absorption_at_10_per_μm_eV": 3.96, "direct_absorption_at_589_nm_per_μm": 0, "efficiency_of_an_ideal_solar_cell_0.5_μm_thick_by_direct_absorption_percent": 0.3}, "structure": {"cell": {"a": 8.111}, "sites": [["Ba", "8c", 0.25, 0.25, 0.25], ["Zn", "4a", 0, 0, 0], ["Mo", "4b", 0.5, 0.5, 0.5], ["O", "24e", 0.2626, 0, 0]], "relaxed_in": "r²SCAN", "starting_structure": "a calculated one from the Materials Cloud three-dimensional crystals database, as copied in the data set Massive Atomic Diversity"}, "ground_state": {"method": "r²SCAN", "program": "dft", "energy_above_hull_meV_per_atom": 0, "magnetic_order": "none"}, "notes_on_the_results": {"notes": ["Every transition is moved up by 0.97 eV, which makes the least direct gap 3.68 eV, as in HSE06. The band gap in HSE06 is 3.62 eV, and without phonons nothing is absorbed between the two.", "The transition across r²SCAN's least direct gap, at X, is forbidden or nearly so: its Kane energy 2|p|²/m is under 0.01 eV. The first transition at that point whose mean Kane energy is 1 eV or more lies 0.79 eV higher.", "Up to 11 eV, the mean ε₂, smoothed, has peaks of 4.1 at 4.2 eV, 9.4 at 5.3 eV and 5.7 at 9.8 eV."]}, "run_times": {"this_property": ["HSE06 single point with band energies (10 atoms, 4×4×4 k-mesh, bands at 2 k-points): 27 s on 16 vCPUs (AMD EPYC).", "r²SCAN single point with independent-particle optics, 2 runs (10 atoms, 5×5×5 k-mesh): 4 s (1 k-point for the optics, 32 empty bands) and 51 s (45 empty bands) on 4 vCPUs (AMD EPYC).", "Together these used 11 vCPU-minutes."]}}